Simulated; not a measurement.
{"formula": "Fr2CdZn3F12", "space_group": "R-3m", "property": "orbital make-up of the electronic states", "method": {"name": "r²SCAN, with Löwdin's projections of the states", "program": "our DFT code", "known_error": "In our tests on 61 crystals, our DFT code and VASP agreed within 0.05 eV on a centre and 1 point on a share nine times in ten, but another choice of orbitals often changes a share by 10 to 60% of itself, and typically moves a centre by 0.1 eV, or by 0.3 for an early metal's d and 0.7 for a metal's p."}, "notes": ["Our DFT code projects the states on free atoms' orbitals, made orthogonal by Löwdin's method, and our own script averages over energy, so counts and shares are approximate.", "A shell's centre is the mean energy of the middle 80% of its filled states, over all its element's atoms, and its marks are the means around their 10% and 90% points. Its count includes its share of the bonds, so a formally empty shell has one too.", "What a shell has below the lowest energy that is counted, as in the 2s bands of N, O and F, is left out, so its count can be short.", "In our tests against measurement (in arXiv:1505.05245 and arXiv:2007.11150), r²SCAN put the d states of Zn and Cd 1.6 to 3.2 eV too high.", "Energies are from the Fermi level, and states are counted down to −12 eV, or −17 for Cd 4d and Zn 3d. A shell may have gaps between its marks, so its centre is a mean and needn't be a level. Weight in a distant band can pull a mark far out, and the centre too.", "Densities of states are of both spins, and are converged to about 5%, except beside narrow peaks and in dips. Those at the Fermi level are averaged over about 0.1 eV, so beside a steep edge they take in its tail.", "The empty d shell of Fr isn't projected on, though those of Ca, Sr and Ba are. So the other atoms' figures take in part of that weight, and can read up to about a fifth higher than they would beside one of those three.", "The rest of the states lies in shells that aren't named, such as most elements' outer s, or in no orbital, as between the atoms. Most metals' empty p shells aren't projected on, so their neighbours' counts and shares take in part of that weight.", "The values leave out spin–orbit coupling.", "The remaining notes are on the crystal's structure and ground state.", "Nearly all the compounds of Fr from which the hull is built are copies of like elements' compounds, so a missing competing phase is likelier than usual.", "Without a U, r²SCAN can turn an insulating oxide or halide with moments into a metal.", "r²SCAN can give a metal moments that are too large, or that the real one lacks, and can choose the wrong order."], "caution": "The crystal's structure or ground state is in some doubt; see the notes after the results.", "structure": {"cell": {"a": 7.427, "c": 18.409}, "sites": [["Fr", "6c", 0, 0, 0.3833], ["Cd", "3a", 0, 0, 0], ["Zn", "9d", 0.5, 0, 0.5], ["F", "18h", 0.1278, 0.8722, 0.1786], ["F", "18h", 0.1449, 0.8551, 0.9374]], "relaxed_in": "r²SCAN", "starting_structure": "a guess, made by putting other elements into another crystal's structure, with its cell estimated from like compounds, by learned potentials and a fit to DFT's volumes"}, "values": {"filled_shells": {"Cd 4d": {"electrons_per_atom": 9.9, "centre_eV": -5.24, "lower_mark_eV": -6.0, "upper_mark_eV": -2.6}, "Zn 3d": {"electrons_per_atom": 9.7, "centre_eV": -4.12, "lower_mark_eV": -5.5, "upper_mark_eV": -1.4}, "F 2p": {"electrons_per_atom": 5.7, "centre_eV": -2.21, "lower_mark_eV": -5.0, "upper_mark_eV": -0.8}}, "states_at_the_fermi_level_per_eV_per_atom": 0.23, "mean_states_per_eV_per_atom_in_ranges_from_the_fermi_level": {"−1.5 to 0 eV": 0.99, "−0.3 to 0 eV": 0.33, "0 to 0.3 eV": 0.23, "0 to 1.5 eV": 0.074}, "shares_at_the_fermi_level_percent": {"F 2p": 67, "Zn 3d": 29, "Cd 4d": 3, "the rest": 2}, "states_at_the_fermi_level_per_eV_per_atom_of_its_element": {"Cd 4d": 0.1, "Zn 3d": 0.4, "F 2p": 0.23}}, "ground_state": {"method": "r²SCAN", "program": "our DFT code", "energy_above_hull_meV_per_atom": 0, "magnetic_order": "ferromagnetic", "kind_of_order_is_decided_in_this_method": false}, "notes_on_the_results": {"notes": ["Within 1.5 eV of the Fermi level the density of states, per eV and atom and averaged over about 0.1 eV, is highest (2.52) at the lower end of that range. Within 1.5 eV of the Fermi level it is lowest (0.000) at the upper end of that range.", "The remaining notes are on the crystal's structure and ground state.", "The magnetic order is undecided, since the lowest states are too close to rank with confidence.", "The ground state's Fermi level lies about 0.6 eV below a gap of about 4.9 eV, with 2 holes between them for every 18 atoms."]}, "run_times": {"this_property": ["Our DFT code, r²SCAN single point with density of states (18 atoms, 6×6×6 k-mesh, 11×11×11 k-mesh for the density of states, spin-polarised): 57 s on 16 vCPUs (AMD EPYC)."]}}